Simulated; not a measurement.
{"formula": "Cu2Mg(PO4)2", "space_group": "P1", "property": "magnetic ground state among collinear orders", "method": {"name": "r²SCAN", "program": "dft", "known_error": "On insulators without a U in our tests, it told rightly whether a magnet has a net moment or is an antiferromagnet in 124 of 135, missed measured ordered moments by 0.4 μB on average, and gave an order to 9 of 22 that really have none. Its competing phases and elements may have used one too. Put on one zero, their energies agreed within 0.13 meV per atom in nine of ten, but about one magnetic run in fifty ended in another state."}, "notes": ["The moments are spins alone, and a site's is that within a sphere whose radius is about 0.4 of its atom's shortest bond.", "A label such as Cu1 counts that element's sites, in the structure's order."], "caution": "Some of these results are doubtful; see the notes after them.", "values": {"magnetic_order": "antiferromagnetic", "kind_of_order_is_decided_in_this_method": true, "net_moment_μB_per_formula_unit": 0.0, "site_moments_μB": {"Cu1": [0.72, -0.72], "Cu2": [0.68, -0.68], "O3": [0.05, -0.05], "O4": [0.05, -0.05], "O5": [0.04, -0.04], "O6": [0.05, -0.05], "O7": [0.04, -0.04], "O8": [0.05, -0.05]}, "list_of_orders": [{"order": "the ground state's order (spins opposed in all of the Cu1–Cu2 pairs at 3.14 Å, none at 3.72 Å, none at 3.91 Å and none at 4.39 Å)", "energy_meV_per_magnetic_atom": -6.7}, {"order": "spins opposed in all of the Cu1–Cu2 pairs at 3.14 Å, all at 3.72 Å, all at 3.91 Å and none at 4.39 Å", "energy_meV_per_magnetic_atom": -6.0}, {"order": "spins opposed in all of the Cu1–Cu2 pairs at 3.14 Å, none at 3.72 Å, none at 3.91 Å and all at 4.39 Å", "energy_meV_per_magnetic_atom": -5.1}, {"order": "spins opposed in all of the Cu1–Cu2 pairs at 3.14 Å, all at 3.72 Å, all at 3.91 Å and all at 4.39 Å", "energy_meV_per_magnetic_atom": -4.4}, {"order": "parallel spins", "energy_meV_per_magnetic_atom": 0}]}, "structure": {"cell": {"a": 4.838, "b": 5.284, "c": 6.295, "alpha": 71.94, "beta": 87.13, "gamma": 68.82}, "sites": [["Cu", "1a", 0, 0, 0], ["Cu", "1a", 0.2766, 0.2213, 0.3136], ["Mg", "1a", 0.5619, 0.4709, 0.6246], ["P", "1a", 0.6386, 0.5678, 0.0946], ["P", "1a", 0.9191, 0.8675, 0.5409], ["O", "1a", 0.0443, -0.0048, 0.3145], ["O", "1a", 0.1273, 0.5664, 0.6561], ["O", "1a", 0.429, 0.8691, 0.9736], ["O", "1a", 0.5128, 0.4417, 0.3176], ["O", "1a", 0.6097, 0.8648, 0.4896], ["O", "1a", 0.6656, 0.3703, 0.9507], ["O", "1a", 0.8892, 0.0694, 0.6819], ["O", "1a", 0.9461, 0.5703, 0.1473]], "relaxed_in": "r²SCAN", "starting_structure": "a calculated one from the Materials Project"}, "ground_state": {"method": "r²SCAN", "program": "dft", "energy_above_hull_meV_per_atom": 4}, "notes_on_the_results": {"notes": ["By their coarse meshes of k-points, the list's energies can be several meV off.", "Learned potentials relaxed some other structures of this formula and put them higher, and DFT didn't calculate them, so one may still be lower.", "Spins are opposed in all of the Cu1–Cu2 pairs at 3.14 Å and in none at 3.72 Å.", "This is the lowest state found from 17 collinear starts. The list's distances and energies, per Cu, are from rougher runs with fewer k-points, on the structure relaxed from parallel spins. With the full k-points, and relaxed only where that promised a gain, this state lies 6.7 meV per Cu below parallel spins. Relaxing this order promised next to no gain, so its structure is the one to which the parallel start relaxed. The list leaves out further states, from −4.1 up.", "Without a U, the gap in r²SCAN of a compound with moments on an open d shell can be several times too narrow."]}}